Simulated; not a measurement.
{"series": "S on the dangling bonds in a stack of SiO₂ on Si(001)", "what_changes": "the site", "about": "These values are gathered from the members' own records, and the series may have further members that aren't given here. A pair of members is compared in the methods that have both. The methods disagree on it if two put it in opposite orders, each by more than any stated margin, and it's otherwise too close to tell if one is within that margin. Signs are counted likewise. A percentage is null where the mean size is within the margin. Agreement between methods doesn't show that they're right.", "quantities": [{"quantity": "the binding energy against the free atoms or radicals, in eV, with the Fermi level at mid-gap in Si", "methods_and_checks": ["Plane-wave PAW DFT, with waves that fade out about a cutoff of 510 eV and end at 561, the one k-point (¼, ¼, ¼) and 0.01 eV of Gaussian smearing. The meta-GGA r²SCAN and the screened hybrid HSE06 each relaxed all the atoms, at a fixed lattice. The learned potential PET-MAD proposed the forms. Each defect is in its lowest held charge, and a group such as OH is whole unless a note says otherwise. A layer's band edges are calculated apart, in the same functional on a k-mesh, and lined up by the potential at its inner atoms. They are the bulk material's, and lack a thin layer's confinement, though a monolayer's are those of the lone sheet. A crystal's have r²SCAN's shift from spin–orbit coupling, which nothing else has, and a glass's lie in the tails of its bands. Against 10 measured activation energies of H₂'s reaction with dangling bonds and of the H's loss, with zero-point terms, HSE06 was 0.35 eV off on average (16% of their size). That missed our marks, but beat predicting no change between like cases. The others' mean misses were: HISS 0.36 eV (17%), r²SCAN 0.39 eV (18%). At the Si and Ge of a channel, its barriers counted from H₂ in the gas were on average 0.33 eV too low (21%), and its energies to free an H atom 0.48 eV too high (18%). Some of the measured barriers count from H₂ dissolved in the oxide, which could move that first error by 0.1 eV (6%) either way. Those are all in Si, SiGe, SiC or SiO₂, and no other material's, passivant's or step's energy was checked. r²SCAN's anharmonic X–H stretches were on average 2.6% from 12 measured ones, some of them on free surfaces. That failed our check, as it did no better between like cases than predicting no change. Against 10 measured levels of dangling bonds at Si and SiC under SiO₂, HSE06 was 0.58 eV off on average (28% of the gap). That failed our check, as it did no better between like cases than predicting no change. On Si its +1/0 levels were on average 0.31 eV too low (28%), and its 0/−1 levels 0.13 eV too high (12%). On SiC those of a C adatom over a second-layer C, which may not be the measured centre, were 2.01 eV too high (62%). Against 46 measured levels of main-group defects in bulk crystals, placed in the middle of such stacks' channels, HSE06 gave a value for 43, and was 0.13 eV off on average (7% of the gap). That missed our marks, but beat predicting no change between like cases. Against 24 measured levels of transition metals placed likewise, HSE06 was 0.18 eV off on average (13% of the gap). That passed our check. Against 9 measured levels in insulators, which are less surely assigned, HSE06 gave a value for 7, and was 0.54 eV off on average (8% of the insulator's calculated gap), mostly too low. That missed our marks, but beat predicting no change between like cases. Against 36 measured valence offsets at insulators, HSE06 was 0.73 eV off on average (36% of their size), mostly too low. That missed our marks, but beat predicting no change between like cases. HSE06's isotropic hyperfine couplings were a median of 22% from 9 measured ones. That missed our marks, but beat predicting no change between like cases. For SiO₂ on Si(001), the HSE06 barrier for holes from Si into amorphous SiO₂, as a mean over its interfaces, is 0.74 eV (17%) under the median of 4 laboratories' measurements. For SiO₂ on Si(001), the HSE06 barrier for electrons from the valence edge of Si into amorphous SiO₂, as a mean over its interfaces, is 0.49 eV (12%) under the median of 2 laboratories' measurements."], "members": [{"member": "a dangling bond on Si, backed by three O, at H139, 3.1 Å into the amorphous SiO₂ from interface 1, Si(001) under SiO₂", "note": "At mid-gap HSE06 has the charge 0 when bare, and −1 with the passivant. The stack was built round an H atom at this site, so a larger passivant may have less room than one that was there as the insulator grew.", "HSE06": 4.35, "HISS": 4.22, "r²SCAN": 4.63}, {"member": "a dangling bond on Si, backed by three Si (a model of the Pb1 centre), at H136, 0.7 Å into the Si from interface 2, Si(001) under SiO₂", "note": "The stack was built round an H atom at this site, so a larger passivant may have less room than one that was there as the insulator grew. In HSE06 the passivant isn't only a cap, as it also bonds to other atoms: in charge +1, Si4; in charge 0, Si17. Such a charge's energies aren't those of one bond. With the passivant: In charge +1 the atoms ended in different forms in HSE06 and r²SCAN, so part of their difference is one of structure.", "HSE06": 3.24, "HISS": 3.13, "r²SCAN": 3.49}], "agreement": {"margin": 0.05, "all methods": {"on_each_member's_sign": {"agree": 2, "disagree": 0}, "on_each_pair's_order": {"agree": 1, "disagree": 0}}, "HISS against HSE06": {"on_each_member's_sign": {"agree": 2, "disagree": 0}, "on_each_pair's_order": {"agree": 1, "disagree": 0}, "mean_difference": -0.12, "mean_absolute_difference_as_percent_of_the_mean_size": 3.2, "mean_absolute_difference_in_changes_between_members_as_percent_of_their_mean_size": 1.8}, "r²SCAN against HSE06": {"on_each_member's_sign": {"agree": 2, "disagree": 0}, "on_each_pair's_order": {"agree": 1, "disagree": 0}, "mean_difference": 0.265, "mean_absolute_difference_as_percent_of_the_mean_size": 7.0, "mean_absolute_difference_in_changes_between_members_as_percent_of_their_mean_size": 2.7}}}, {"quantity": "the energy that passivation takes up, in eV, with atoms exchanged with their elements and the Fermi level at mid-gap in Si", "methods_and_checks": ["Plane-wave PAW DFT, with waves that fade out about a cutoff of 510 eV and end at 561, the one k-point (¼, ¼, ¼) and 0.01 eV of Gaussian smearing. The meta-GGA r²SCAN and the screened hybrid HSE06 each relaxed all the atoms, at a fixed lattice. The learned potential PET-MAD proposed the forms. Each defect is in its lowest held charge, and a group such as OH is whole unless a note says otherwise. A layer's band edges are calculated apart, in the same functional on a k-mesh, and lined up by the potential at its inner atoms. They are the bulk material's, and lack a thin layer's confinement, though a monolayer's are those of the lone sheet. A crystal's have r²SCAN's shift from spin–orbit coupling, which nothing else has, and a glass's lie in the tails of its bands. Against 10 measured activation energies of H₂'s reaction with dangling bonds and of the H's loss, with zero-point terms, HSE06 was 0.35 eV off on average (16% of their size). That missed our marks, but beat predicting no change between like cases. The others' mean misses were: HISS 0.36 eV (17%), r²SCAN 0.39 eV (18%). At the Si and Ge of a channel, its barriers counted from H₂ in the gas were on average 0.33 eV too low (21%), and its energies to free an H atom 0.48 eV too high (18%). Some of the measured barriers count from H₂ dissolved in the oxide, which could move that first error by 0.1 eV (6%) either way. Those are all in Si, SiGe, SiC or SiO₂, and no other material's, passivant's or step's energy was checked. r²SCAN's anharmonic X–H stretches were on average 2.6% from 12 measured ones, some of them on free surfaces. That failed our check, as it did no better between like cases than predicting no change. Against 10 measured levels of dangling bonds at Si and SiC under SiO₂, HSE06 was 0.58 eV off on average (28% of the gap). That failed our check, as it did no better between like cases than predicting no change. On Si its +1/0 levels were on average 0.31 eV too low (28%), and its 0/−1 levels 0.13 eV too high (12%). On SiC those of a C adatom over a second-layer C, which may not be the measured centre, were 2.01 eV too high (62%). Against 46 measured levels of main-group defects in bulk crystals, placed in the middle of such stacks' channels, HSE06 gave a value for 43, and was 0.13 eV off on average (7% of the gap). That missed our marks, but beat predicting no change between like cases. Against 24 measured levels of transition metals placed likewise, HSE06 was 0.18 eV off on average (13% of the gap). That passed our check. Against 9 measured levels in insulators, which are less surely assigned, HSE06 gave a value for 7, and was 0.54 eV off on average (8% of the insulator's calculated gap), mostly too low. That missed our marks, but beat predicting no change between like cases. Against 36 measured valence offsets at insulators, HSE06 was 0.73 eV off on average (36% of their size), mostly too low. That missed our marks, but beat predicting no change between like cases. HSE06's isotropic hyperfine couplings were a median of 22% from 9 measured ones. That missed our marks, but beat predicting no change between like cases. For SiO₂ on Si(001), the HSE06 barrier for holes from Si into amorphous SiO₂, as a mean over its interfaces, is 0.74 eV (17%) under the median of 4 laboratories' measurements. For SiO₂ on Si(001), the HSE06 barrier for electrons from the valence edge of Si into amorphous SiO₂, as a mean over its interfaces, is 0.49 eV (12%) under the median of 2 laboratories' measurements."], "members": [{"member": "a dangling bond on Si, backed by three O, at H139, 3.1 Å into the amorphous SiO₂ from interface 1, Si(001) under SiO₂", "note": "At mid-gap HSE06 has the charge 0 when bare, and −1 with the passivant. The stack was built round an H atom at this site, so a larger passivant may have less room than one that was there as the insulator grew.", "HSE06": -1.51, "HISS": -1.53, "r²SCAN": -1.68}, {"member": "a dangling bond on Si, backed by three Si (a model of the Pb1 centre), at H136, 0.7 Å into the Si from interface 2, Si(001) under SiO₂", "note": "The stack was built round an H atom at this site, so a larger passivant may have less room than one that was there as the insulator grew. In HSE06 the passivant isn't only a cap, as it also bonds to other atoms: in charge +1, Si4; in charge 0, Si17. Such a charge's energies aren't those of one bond. With the passivant: In charge +1 the atoms ended in different forms in HSE06 and r²SCAN, so part of their difference is one of structure.", "HSE06": -0.4, "HISS": -0.44, "r²SCAN": -0.54}], "agreement": {"margin": 0.05, "all methods": {"on_each_member's_sign": {"agree": 2, "disagree": 0}, "on_each_pair's_order": {"agree": 1, "disagree": 0}}, "HISS against HSE06": {"on_each_member's_sign": {"agree": 2, "disagree": 0}, "on_each_pair's_order": {"agree": 1, "disagree": 0}, "mean_difference": -0.03, "mean_absolute_difference_as_percent_of_the_mean_size": 3.1, "mean_absolute_difference_in_changes_between_members_as_percent_of_their_mean_size": 1.8}, "r²SCAN against HSE06": {"on_each_member's_sign": {"agree": 2, "disagree": 0}, "on_each_pair's_order": {"agree": 1, "disagree": 0}, "mean_difference": -0.155, "mean_absolute_difference_as_percent_of_the_mean_size": 16.2, "mean_absolute_difference_in_changes_between_members_as_percent_of_their_mean_size": 2.7}}}, {"quantity": "the level 0/−1 with the passivant, in eV over the valence edge of Si", "methods_and_checks": ["Plane-wave PAW DFT, with waves that fade out about a cutoff of 510 eV and end at 561, the one k-point (¼, ¼, ¼) and 0.01 eV of Gaussian smearing. The meta-GGA r²SCAN and the screened hybrid HSE06 each relaxed all the atoms, at a fixed lattice. The learned potential PET-MAD proposed the forms. Each defect is in its lowest held charge, and a group such as OH is whole unless a note says otherwise. A layer's band edges are calculated apart, in the same functional on a k-mesh, and lined up by the potential at its inner atoms. They are the bulk material's, and lack a thin layer's confinement, though a monolayer's are those of the lone sheet. A crystal's have r²SCAN's shift from spin–orbit coupling, which nothing else has, and a glass's lie in the tails of its bands. Against 10 measured activation energies of H₂'s reaction with dangling bonds and of the H's loss, with zero-point terms, HSE06 was 0.35 eV off on average (16% of their size). That missed our marks, but beat predicting no change between like cases. The others' mean misses were: HISS 0.36 eV (17%), r²SCAN 0.39 eV (18%). At the Si and Ge of a channel, its barriers counted from H₂ in the gas were on average 0.33 eV too low (21%), and its energies to free an H atom 0.48 eV too high (18%). Some of the measured barriers count from H₂ dissolved in the oxide, which could move that first error by 0.1 eV (6%) either way. Those are all in Si, SiGe, SiC or SiO₂, and no other material's, passivant's or step's energy was checked. r²SCAN's anharmonic X–H stretches were on average 2.6% from 12 measured ones, some of them on free surfaces. That failed our check, as it did no better between like cases than predicting no change. Against 10 measured levels of dangling bonds at Si and SiC under SiO₂, HSE06 was 0.58 eV off on average (28% of the gap). That failed our check, as it did no better between like cases than predicting no change. On Si its +1/0 levels were on average 0.31 eV too low (28%), and its 0/−1 levels 0.13 eV too high (12%). On SiC those of a C adatom over a second-layer C, which may not be the measured centre, were 2.01 eV too high (62%). Against 46 measured levels of main-group defects in bulk crystals, placed in the middle of such stacks' channels, HSE06 gave a value for 43, and was 0.13 eV off on average (7% of the gap). That missed our marks, but beat predicting no change between like cases. Against 24 measured levels of transition metals placed likewise, HSE06 was 0.18 eV off on average (13% of the gap). That passed our check. Against 9 measured levels in insulators, which are less surely assigned, HSE06 gave a value for 7, and was 0.54 eV off on average (8% of the insulator's calculated gap), mostly too low. That missed our marks, but beat predicting no change between like cases. Against 36 measured valence offsets at insulators, HSE06 was 0.73 eV off on average (36% of their size), mostly too low. That missed our marks, but beat predicting no change between like cases. HSE06's isotropic hyperfine couplings were a median of 22% from 9 measured ones. That missed our marks, but beat predicting no change between like cases. For SiO₂ on Si(001), the HSE06 barrier for holes from Si into amorphous SiO₂, as a mean over its interfaces, is 0.74 eV (17%) under the median of 4 laboratories' measurements. For SiO₂ on Si(001), the HSE06 barrier for electrons from the valence edge of Si into amorphous SiO₂, as a mean over its interfaces, is 0.49 eV (12%) under the median of 2 laboratories' measurements."], "members": [{"member": "a dangling bond on Si, backed by three O, at H139, 3.1 Å into the amorphous SiO₂ from interface 1, Si(001) under SiO₂", "note": "The stack was built round an H atom at this site, so a larger passivant may have less room than one that was there as the insulator grew.", "HSE06": 0.1, "HISS": 0.39}, {"member": "a dangling bond on Si, backed by three Si (a model of the Pb1 centre), at H136, 0.7 Å into the Si from interface 2, Si(001) under SiO₂", "note": "The stack was built round an H atom at this site, so a larger passivant may have less room than one that was there as the insulator grew. In HSE06 the passivant isn't only a cap, as it also bonds to other atoms: in charge +1, Si4; in charge 0, Si17. Such a charge's energies aren't those of one bond. With the passivant: In charge +1 the atoms ended in different forms in HSE06 and r²SCAN, so part of their difference is one of structure.", "HSE06": 0.62, "HISS": 0.78, "TASK": 0.34, "r²SCAN": 0.35}], "agreement": {"margin": 0.05, "HISS against HSE06": {"on_each_member's_sign": {"agree": 2, "disagree": 0}, "on_each_pair's_order": {"agree": 1, "disagree": 0}, "mean_difference": 0.225, "mean_absolute_difference_as_percent_of_the_mean_size": 62.5, "mean_absolute_difference_in_changes_between_members_as_percent_of_their_mean_size": 25.0}}}]}